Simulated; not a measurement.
{"formula": "Li3SbO4", "space_group": "P2/c", "property": "point defect", "of": {"defect": "Si on Sb's site"}, "method": {"name": "r²SCAN supercell at one k-point, searched from several starting structures in PBEsol, relaxed in VASP, given its energies by single points in our DFT code, corrected for its size, and set against HSE06's band edges", "program": "VASP 6.6.1 for the supercells' structures, with our DFT code for their energies, our DFT code for the band edges and the permittivity, and pydefect 0.10.1 for the correction", "known_error": "Twenty-four acceptors' levels were 0.26 eV from measured ones on average, and mostly too deep; formation energies were 0.5 eV off for Schottky and Frenkel pairs, nearly all in halides, and a like calculation of neutral oxygen vacancies was 0.8 eV off. All those tests but the oxygen vacancies' had VASP's energies for the supercells, and not our DFT code's. The cells weren't relaxed again in our DFT code, which would usually change the energies only slightly. A capture's relaxation and emission peak are more sensitive to that."}, "notes": ["Charges from +3 to −1 were calculated, in a supercell of 96 atoms whose images lie 9.9 Å apart. There, at one mean-value k-point, away from Γ, VASP relaxed 16 defect structures with PBEsol, and then, with r²SCAN, the best at each charge that the defect held. A relaxation stops, often at its first step in the second functional, once it is predicted to gain under 4 meV more in the first or 8 meV in the second, and that gain is counted. One that runs out of steps may have up to 50 meV left. The size correction (after Kumagai and Oba) uses a static permittivity of 11.6 to 14.1 by axis.", "The remaining notes are on the crystal's structure and ground state.", "The gap in r²SCAN is typically 20 to 30% too narrow, by our tests."], "caution": "Some of these results are doubtful; see the notes after them.", "values": {"host_band_gap_eV": 5.15, "stable_charges": [1, 0, -1], "transition_levels": [{"charges": "+1/0", "above_valence_band_eV": 1.38, "below_conduction_band_eV": 3.77}, {"charges": "0/-1", "above_valence_band_eV": 1.7, "below_conduction_band_eV": 3.45}], "formation_energy_with_fermi_level_at_valence_band_top_eV": {"+2": 1.33, "+1": 0.95, "0": 2.33, "-1": 4.03}, "formation_energy_with_fermi_level_in_mid_gap_eV": 1.45, "growth_for_these_energies": {"favours_the_defect": "most", "chemical_potentials_from_elements_at_0_K_eV": {"Si": -7.65, "Sb": -3.6}, "in_equilibrium_with": ["O₂ gas at 1000 K and 1 bar", "solid Li₄SiO₄ from the Materials Project", "solid Li₂SiO₃ from the Materials Project"]}, "unpaired_electrons": {"+1": 0, "0": 1, "-1": 0}, "capture_of_a_carrier": {"charge_before": 0, "captures": "electron", "zero_phonon_line_eV": 3.45, "relaxation_energy_eV": 1.64, "mean_phonon_energy_meV": 71, "huang_rhys_factor": 23.1, "classical_barrier_to_nonradiative_capture_eV": 0.5, "emission_peak_if_radiative_eV": 1.81, "emission_width_at_300_K_eV": 0.86}}, "structure": {"cell": {"a": 5.113, "b": 6.079, "c": 5.113, "beta": 108.54}, "sites": [["Li", "2e", 0, 0.0709, 0.25], ["Li", "2e", 0, 0.6469, 0.25], ["Li", "2f", 0.5, 0.8891, 0.25], ["Sb", "2f", 0.5, 0.3555, 0.25], ["O", "4g", 0.255, 0.1386, 0.0227], ["O", "4g", 0.2762, 0.3977, 0.5061]], "relaxed_in": "r²SCAN", "starting_structure": "a measured one from the Crystallography Open Database"}, "ground_state": {"method": "r²SCAN", "program": "our DFT code", "energy_above_hull_meV_per_atom": 0, "magnetic_order": "none"}, "notes_on_the_results": {"notes": ["Aligned by the mean electrostatic potential, HSE06's valence-band top lies 0.82 eV below r²SCAN's, and its conduction-band bottom 0.29 eV above r²SCAN's, whose gap is 4.03 eV with the supercell's settings. These values leave out spin–orbit coupling, which hardly changes the ground state's gap. Unless it is said below, a deep level stays put while those edges move, so its depth changes by that edge's shift.", "The formation energies and levels are from single points in our DFT code with r²SCAN, at the same k-point, on the structures that VASP relaxed: the perfect cell's and the defect's at charges of +2, +1, 0 and −1. The elements' energies are our DFT code's too, as the chemical potentials are. The structures, the spins, the orbitals that decide which states count and the relaxation that follows a capture are VASP's. So are r²SCAN's own gap and band edges above, and the energy by which the perfect crystal traps a carrier, which therefore compares only roughly with the energies here.", "At a charge of −1, it has 6 O at 1.74 to 1.94 Å, where Sb had 6 O at 1.93 to 2.05 Å. At a charge of 0, with one unpaired electron and 88% of the atoms' spin on two O, it has 6 O at 1.75 to 1.85 Å, where Sb had 6 O at 1.93 to 2.05 Å. At a charge of +1, it has 6 O at 1.74 to 1.81 Å, where Sb had 6 O at 1.93 to 2.05 Å, and lies 0.3 Å off the site, and two O have formed a bond of 1.56 Å.", "At a charge of 0 the defect can capture an electron from the conduction-band bottom, which frees 3.45 eV. The atoms then move, by 1.7 amu^½ Å in mass-weighted distance, and give 1.64 eV to phonons, so the emission peaks at 1.81 eV. Of that relaxation, 0.47 eV is the correction for the cell's size, mostly for the ions' polarisation beyond it. The motion and its forces are only those within the cell. By the forces that set off that motion, the phonons' mean energy is 71 meV, and so the Huang–Rhys factor is 23. That makes the band 0.80 eV wide at half its height in the cold, and 0.86 eV at 300 K. The two states' parabolas cross 0.50 eV up, which is the classical barrier to capture without light. Any error in HSE06's gap passes into these energies. Stiff modes rule the phonons' mean energy, so the Huang–Rhys factor is a lower bound. The electron is taken from its band's edge, though by this method it first traps itself in this crystal, by 0.50 eV, which would lower the zero-phonon line by as much. In our tests in GaN, this method's emission peaks were 0.15 to 0.9 eV too low.", "O₂ is taken as no richer than at 1000 K and 1 bar, and all else is at 0 K. With the Fermi level less than 1.12 eV below the conduction-band bottom its energy is below zero, so it would form until it had pushed the Fermi level back.", "At a charge of +2, where it isn't stable, the last carriers may be the band's own, which only so small a cell holds near the defect. This Si has no valence electron left to give once the defect's charge is −1, so at +1 the further holes are on the host's atoms. Only the nearest neighbours are listed, so longer bonds may be left out. HSE06 often makes so wide a gap too narrow, by a few tenths of an eV or, in the widest, by over 2 eV, so levels may lie further from one edge or both than is given, and one just inside the true gap may be missed. The edges' error also passes into the formation energies of charged states, and of those with a shallow or localised carrier."]}, "run_times": {"this_property": ["Our DFT code, r²SCAN single point (16 atoms, 60 k-points): 8 s on 4 vCPUs (Intel Xeon 6975P-C).", "Our DFT code, HSE06 single point with band energies (16 atoms, 45 k-points, bands at 2 k-points): 59 s on 16 vCPUs (Intel Xeon).", "Our DFT code, r²SCAN single point with band energies (16 atoms, 126 k-points, bands at 4 k-points): 13 s on 4 vCPUs (Intel Xeon 6975P-C).", "Our DFT code, r²SCAN DFPT Γ-point phonons, permittivity and Born charges with their ground state (16 atoms, 60 k-points, further k-points of its own for the field's response): 26 s on 16 vCPUs (AMD EPYC).", "pydefect, finite-size charge corrections, 18 runs: 2 to 4 s each on 4 vCPUs (AMD EPYC), summing to 44 s.", "Our DFT code, r²SCAN single point, 5 runs (96 atoms, 1 k-point): from 38 s (charged cell) to 82 s (spin-polarised) on 4 vCPUs (Intel Xeon), summing to 5.0 min.", "Its runs, timed or not, include those on the perfect crystal, and any on an element, but not those behind its hull of competing phases."]}}